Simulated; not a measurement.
{"formula": "Na2Ba2UO2S4", "space_group": "P-1", "property": "infrared spectrum", "method": {"name": "r²SCAN, from the harmonic vibrations at Γ and the Born charges", "program": "dft", "known_error": "In our tests of r²SCAN on 200 measured infrared and Raman lines of 41 crystals, half of the frequencies were within 1.6% and nine in ten within 7%, soft ones worst, but no intensity was compared with a measurement."}, "notes": ["By symmetry, the optical modes are 15Ag, seen in Raman spectra alone; and 15Au, seen in infrared spectra alone.", "Only a few kinds of bond are examined in naming a mode's motion, so it may also stretch others.", "The lines are at their harmonic, transverse frequencies. Stability away from Γ wasn't calculated. Intensities are areas, averaged over directions and for a mole of the formula as it's written. A relative one has the largest as 100, and is null where symmetry forbids the line. Only the main shares of the kinetic energy are given.", "In our test on UO₂F₂, two programs' U–O stretches differed by 5 to 7%.", "The values leave out spin–orbit coupling.", "The remaining notes are on the crystal's structure and ground state.", "The gap in r²SCAN is typically 20 to 30% too narrow, by our tests."], "caution": "Some of these results are doubtful; see the notes after them.", "structure": {"cell": {"a": 6.394, "b": 6.744, "c": 6.793, "alpha": 81.21, "beta": 67.13, "gamma": 72.77}, "sites": [["Na", "2i", 0.1291, 0.4063, 0.2104], ["Ba", "2i", 0.4187, 0.8095, 0.3247], ["U", "1a", 0, 0, 0], ["O", "2i", 0.2353, 0.0845, 0.0445], ["S", "2i", 0.1016, 0.1988, 0.6177], ["S", "2i", 0.319, 0.6576, 0.8196]], "relaxed_in": "r²SCAN", "starting_structure": "a measured one from the Crystallography Open Database"}, "values": {"infrared_active_lines": 15, "strongest_line_cm-1": 680, "its_intensity_km_per_mol": 1289, "total_intensity_km_per_mol": 4582, "highest_polar_longitudinal_frequency_cm-1": 727, "lines": [{"frequency_cm-1": 65, "symmetry": "Ag", "relative_intensity": null, "raman_active": true, "kinetic_energy": "Na 37%, S 34%, Ba 26%"}, {"frequency_cm-1": 75, "symmetry": "Au", "relative_intensity": 16, "raman_active": false, "kinetic_energy": "Na 68%, S 20%"}, {"frequency_cm-1": 84, "symmetry": "Ag", "relative_intensity": null, "raman_active": true, "kinetic_energy": "Ba 79%, S 16%"}, {"frequency_cm-1": 84, "symmetry": "Au", "relative_intensity": 6, "raman_active": false, "kinetic_energy": "Ba 54%, U 27%"}, {"frequency_cm-1": 86, "symmetry": "Ag", "relative_intensity": null, "raman_active": true, "kinetic_energy": "Ba 66%, Na 27%"}, {"frequency_cm-1": 94, "symmetry": "Ag", "relative_intensity": null, "raman_active": true, "kinetic_energy": "Ba 92%"}, {"frequency_cm-1": 103, "symmetry": "Au", "relative_intensity": 8, "raman_active": false, "kinetic_energy": "Ba 56%, U 23%, S 17%"}, {"frequency_cm-1": 118, "symmetry": "Ag", "relative_intensity": null, "raman_active": true, "kinetic_energy": "S 41%, Na 33%, Ba 21%"}, {"frequency_cm-1": 119, "symmetry": "Au", "relative_intensity": 8, "raman_active": false, "kinetic_energy": "Ba 51%, U 20%, Na 16%"}, {"frequency_cm-1": 142, "symmetry": "Au", "relative_intensity": 1, "raman_active": false, "kinetic_energy": "Na 51%, S 28%, U 17%"}, {"frequency_cm-1": 144, "symmetry": "Au", "relative_intensity": 2, "raman_active": false, "kinetic_energy": "S 41%, U 31%, Na 16%"}, {"frequency_cm-1": 149, "symmetry": "Ag", "relative_intensity": null, "raman_active": true, "kinetic_energy": "S 86%"}, {"frequency_cm-1": 158, "symmetry": "Ag", "relative_intensity": null, "raman_active": true, "kinetic_energy": "Na 61%, S 29%"}, {"frequency_cm-1": 169, "symmetry": "Au", "relative_intensity": 14, "raman_active": false, "kinetic_energy": "S 71%, Na 16%"}, {"frequency_cm-1": 170, "symmetry": "Ag", "relative_intensity": null, "raman_active": true, "kinetic_energy": "S 45%, Na 43%"}, {"frequency_cm-1": 174, "symmetry": "Au", "relative_intensity": 14, "raman_active": false, "kinetic_energy": "S 61%, Na 27%"}, {"frequency_cm-1": 183, "symmetry": "Au", "relative_intensity": 21, "raman_active": false, "kinetic_energy": "S 87%"}, {"frequency_cm-1": 185, "symmetry": "Ag", "relative_intensity": null, "raman_active": true, "kinetic_energy": "S 56%, Na 38%"}, {"frequency_cm-1": 209, "symmetry": "Au", "relative_intensity": 18, "raman_active": false, "kinetic_energy": "Na 66%, S 29%"}, {"frequency_cm-1": 216, "symmetry": "Ag", "relative_intensity": null, "raman_active": true, "kinetic_energy": "S 60%, Na 37%"}, {"frequency_cm-1": 248, "symmetry": "Ag", "relative_intensity": null, "raman_active": true, "kinetic_energy": "S 92%", "motion": "stretches U–S"}, {"frequency_cm-1": 251, "symmetry": "Au", "relative_intensity": 83, "raman_active": false, "kinetic_energy": "S 76%, U 16%", "motion": "stretches U–S"}, {"frequency_cm-1": 266, "symmetry": "Au", "relative_intensity": 48, "raman_active": false, "kinetic_energy": "S 80%, U 17%", "motion": "stretches U–S"}, {"frequency_cm-1": 272, "symmetry": "Ag", "relative_intensity": null, "raman_active": true, "kinetic_energy": "O 77%, S 22%", "motion": "turns UO₂ groups"}, {"frequency_cm-1": 285, "symmetry": "Ag", "relative_intensity": null, "raman_active": true, "kinetic_energy": "O 83%", "motion": "turns UO₂ groups"}, {"frequency_cm-1": 293, "symmetry": "Au", "relative_intensity": 4, "raman_active": false, "kinetic_energy": "O 86%", "motion": "bends UO₂ groups"}, {"frequency_cm-1": 300, "symmetry": "Ag", "relative_intensity": null, "raman_active": true, "kinetic_energy": "S 92%", "motion": "stretches U–S"}, {"frequency_cm-1": 301, "symmetry": "Au", "relative_intensity": 11, "raman_active": false, "kinetic_energy": "O 90%", "motion": "bends UO₂ groups"}, {"frequency_cm-1": 647, "symmetry": "Ag", "relative_intensity": null, "raman_active": true, "kinetic_energy": "O 98%", "motion": "stretches U–O symmetrically"}, {"frequency_cm-1": 680, "symmetry": "Au", "relative_intensity": 100, "raman_active": false, "kinetic_energy": "O 87%", "motion": "stretches U–O antisymmetrically"}]}, "ground_state": {"method": "r²SCAN", "program": "dft", "energy_above_hull_meV_per_atom": 0, "magnetic_order": "none"}, "notes_on_the_results": {"notes": ["The second strongest line, at 251 cm⁻¹, is 83% as strong as the strongest, so a small error could make them change places.", "The Born charges, as means over directions and each element's atoms, are 1.19 for Na, 2.75 for Ba, 4.55 for U, −1.83 for O and −2.19 for S. A line's dipole needn't follow from the mean Born charges, since their principal values run from 0.94 to 1.46 for Na, from −3.20 to −0.98 for O and from −3.77 to −1.27 for S."]}, "run_times": {"this_property": ["r²SCAN DFPT Γ-point phonons, permittivity and Born charges with their ground state (11 atoms, 120 k-points, 288-point k-mesh for the field's response in a reduced basis, 8×8×8 k-mesh for the sum of the electric susceptibility): 7.3 min on 16 vCPUs (AMD EPYC)."]}}